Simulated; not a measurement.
{"formula": "K3Bi3PuS8", "space_group": "R-3m", "property": "relaxed structure and formation energy", "method": {"name": "r²SCAN+rVV10", "program": "dft", "known_error": "On compounds of Pa to Cm in our tests, with or without rVV10, it missed over 50 measured formation enthalpies by 0.07 to 0.08 eV per atom and 147 volumes by 2.2% on average."}, "notes": ["A learned potential took the relaxation's first steps, and DFT finished it. No distortion of lower symmetry was looked for, except any that an order of spins or orbitals brings, so the crystal may be unstable against one.", "The values with spin–orbit coupling rest on a further run, with no atom moved and the spins started along c. All the others leave it out. With Pa to Cm we haven't tested the coupling's effect on the formation energy against measurement, and it can differ much between functionals and between programs.", "The hull is built from a list of measured and predicted phases of these elements, in the same method. Most of those were relaxed by a learned potential and then loosely by DFT, which in a few left the potential's cell as it was.", "In our tests the cohesive energies of Th to Cm missed by up to 1 eV per atom.", "Without spin–orbit coupling, which lowers free atoms of Tl, Pb, Bi and Po, the cohesive energy is too high.", "The density takes Pu's mass number as 244.", "A label such as S1 counts that element's sites, in the structure's order.", "Our list of phases has no other structure of this formula, so none was compared.", "A partly filled 5f shell has several states in r²SCAN, and a calculation can end in one that is up to 0.1 eV per atom above the lowest, with another gap and another ranking of the magnetic orders.", "The moments on plutonium are the spins alone, without the orbital moment, which opposes the spin and is usually as large or larger. The real moments on plutonium, and their order, may be quite different, or they may vanish. With five 5f electrons plutonium's real moment is about 1 μB at most, and with six it is zero, so a larger spin here doesn't mean a larger real moment.", "Plutonium has no stable isotope, so this crystal is radioactive.", "r²SCAN+rVV10 can choose the wrong magnetic order, or give one to a crystal that really has none."], "caution": "Some of these results are doubtful; see the notes after them.", "structure": {"cell": {"a": 8.115, "c": 22.317}, "sites": [["K", "9d", 0.5, 0, 0.5], ["Bi", "9e", 0.5, 0, 0], ["Pu", "3a", 0, 0, 0], ["S", "6c", 0, 0, 0.2622], ["S", "18h", 0.1597, 0.8403, 0.0678]], "relaxed_in": "r²SCAN+rVV10", "before_relaxation": {"source": "a calculated one from the Alexandria database", "space_group": "R-3m", "cell": {"a": 8.215, "c": 22.651}, "sites": [["K", "9d", 0.5, 0, 0.5], ["Bi", "9e", 0.5, 0, 0], ["Pu", "3a", 0, 0, 0], ["S", "6c", 0, 0, 0.2631], ["S", "18h", 0.1586, 0.8414, 0.0659]]}}, "values": {"formation_energy_eV_per_atom": -1.111, "energy_above_hull_meV_per_atom": 19, "cohesive_energy_eV_per_atom": 3.69, "band_gap_eV": 0.99, "gap_is_direct": false, "least_direct_gap_eV": 1.07, "density_g_per_cm3": 4.87, "volume_Å3_per_atom": 28.29, "magnetic_order": "antiferromagnetic", "kind_of_order_is_decided_in_this_method": false, "net_moment_μB_per_formula_unit": 0.0, "formation_energy_with_spin_orbit_eV_per_atom": -1.046, "band_gap_with_spin_orbit_eV": 1.06, "dimensions_of_bonding": 3, "is_polar": false, "nearest_neighbours_Å": {"Pu–S": 2.71, "Bi–S": 2.83, "K–S": 3.17}, "neighbours": {"K": "6 S (2 at 3.17 and 4 at 3.18 Å) [KS₆ octahedron, angles 75 to 105°]", "Bi": "6 S at 2.83 Å [BiS₆ octahedron, angles 83 to 97°]", "Pu": "6 S at 2.71 Å [PuS₆ octahedron]", "S1": "3 Bi at 2.83 Å and 3 K at 3.17 Å", "S2": "1 Pu at 2.71 Å, 2 Bi at 2.83 Å and 2 K at 3.18 Å"}, "lowest_mixture_of_other_formulas": [{"formula": "KBiS2", "space_group": "R-3m", "share_of_atoms": 0.745, "formation_energy_eV_per_atom": -0.952, "structure_is_from": "the Materials Project"}, {"formula": "Pu3S5", "space_group": "Pnma", "share_of_atoms": 0.123, "formation_energy_eV_per_atom": -2.043, "structure_is_by_analogy": true}, {"formula": "KPu2S6", "space_group": "Immm", "share_of_atoms": 0.092, "formation_energy_eV_per_atom": -1.563, "structure_is_by_analogy": true}, {"formula": "K2Bi8S13", "space_group": "C2/m", "share_of_atoms": 0.039, "formation_energy_eV_per_atom": -0.629, "structure_is_by_analogy": true}], "energy_above_that_mixture_meV_per_atom": 19}, "notes_on_the_results": {"notes": ["Through its 6 S, Bi shares edges with 4 Bi and 2 Pu. Through its 6 S, Pu shares edges with 6 Bi. That count leaves out K.", "The formation energy is relative to bcc K, rhombohedral Bi, distorted δ-Pu (not its usual form, antiferromagnetic in r²SCAN+rVV10, unlike the real metal) and orthorhombic S₈.", "The magnetic order is undecided, since the lowest states are too close to rank with confidence.", "Its gap is called direct or indirect in the zone of the magnetic cell, which is twice as large as the crystal's primitive cell and folds its bands. r²SCAN puts the filled 5f levels of plutonium too high and the empty ones too low, so the real gap may be much wider than r²SCAN's.", "Spin–orbit coupling changes the gap by at most a third, and on average narrows the direct gaps by under a third of the least one, so the bands are taken not to be inverted by it. Its band edges weren't searched for again with spin–orbit coupling, so its gap with that may be too wide."]}, "run_times": {"relaxation_and_ground_state": ["The learned potential PET-OMat, first guess at the structure, which DFT may not use (15 atoms): 12 s on 4 vCPUs (AMD EPYC).", "r²SCAN+rVV10 single point, 4 runs (15 atoms, spin-polarised): from 66 s (25 k-points, light settings) to 97 s (25 k-points) on 4 vCPUs (Intel Xeon), summing to 5.2 min.", "r²SCAN+rVV10 single point, 7 runs (spin-polarised): from 40 s (30 atoms, 16 k-points, light settings) to 7.2 min (30 atoms, 64 k-points) on 16 vCPUs (Intel Xeon), summing to 21 min.", "r²SCAN+rVV10 relaxation, 2 runs (spin-polarised): 1.9 min (30 atoms, 24 k-points, 2 steps) and 3.4 min (15 atoms, 25 k-points, 6 steps) on 16 vCPUs (Intel Xeon).", "r²SCAN+rVV10 relaxation, 2 runs (30 atoms, spin-polarised): 3.3 min (24 k-points, 2 steps) and 21 min (64 k-points, 4 steps) on 32 vCPUs (Intel Xeon).", "r²SCAN+rVV10 single point with band energies, 3 runs (30 atoms, spin-polarised): from 2.4 min (18 k-points, bands at 11 k-points) to 4.8 min (64 k-points, bands at 64 k-points) on 16 vCPUs (Intel Xeon), summing to 11 min.", "r²SCAN+rVV10+SOC single point with band energies (30 atoms, 18 k-points, bands at 11 k-points): 19 min on 16 vCPUs (Intel Xeon).", "Together these used 28 vCPU-hours."]}}